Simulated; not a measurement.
{"material": "amorphous Ni₆₇Mo₁₉Cu₁₄", "family": "amorphous metals", "design": {"base": "Ni", "second": "Cu", "second_percent": 14, "third": "Mo", "third_percent": 19, "fourth": null, "fourth_percent": 0}, "nominal_atomic_percent": {"Cu": 14.0, "Mo": 19.0, "Ni": 67.0}, "method": "One cell of this glass, which learned potentials quenched from the melt and DFT then relaxed. One cell's values scatter about the glass's. So fast a quench leaves more disorder than a real glass has, and the composition may really crystallise or unmix. VASP then calculated the cells in r²SCAN at one k-point, without spin. A cell counts as relaxed if no force is over 0.15 eV/Å. For the moduli, our DFT code relaxed the atoms of this cell further, to a tolerance of 0.01 eV/Å, in r²SCAN at one k-point, at VASP's volume and with spin treated as in VASP. No atom moved by more than 0.04 Å. Our DFT code then relaxed the atoms again under each of six strains, at ±1%. A cell gives no moduli if an atom then moves by over 0.15 Å. One k-point is coarse for a metal, so a finer mesh could move the moduli either way. The moduli are Voigt's averages, an upper bound. Neighbours are counted within the mean of their solid-angle shells, and their means are over the atoms. The mean bond length averages each kind of bond's median. The formation energy is from the elements' crystals and molecules, whose runs had their own cutoff and k-meshes, with no correction.", "check_against_measurements": {"summary": "Against measurements on amorphous metals, this method's mean error, and its root-mean-square error in a change, were: density 3% high and 9% (31 cases); Young's modulus 9% low and 17% (58 cases, and 2 with no value). Over amorphous materials of all sorts, they were 1% high and 2% for 50 bond lengths, and 1% high and 13% for 53 coordination numbers. No formation energy or thermal conductivity was compared. Magnetisations were compared almost only for alloys rich in Fe, Co and Ni. The spins start parallel, so a dilute alloy can keep a moment here and really be no ferromagnet, as Co₄₅Y₅₅ did, with 0.12 T. Moduli for which DFT relaxed the atoms under strain, as here, weren't compared with measurements. In those that were, a learned potential proposed how the atoms shift, which relaxes them less fully, and so gives stiffer values. So this record's method is probably further below measured moduli, on average, than that comparison shows.", "properties": {"density": {"bar": "missed, with an error in a change of 9%, against a bar of 5.5% and 80% for predicting no change", "least_change_taken_as_resolved": "10%"}, "Young's modulus": {"bar": "unchecked", "least_change_taken_as_resolved": "22%"}}}, "atoms_in_the_cell": {"Cu": 14, "Mo": 19, "Ni": 67}, "density_g_per_cm3": 9.438, "youngs_modulus_gpa": 133.076, "mean_coordination": 12.34, "mean_bond_length_angstrom": 2.535, "formation_energy_ev_per_atom": 0.143, "bulk_modulus_gpa": 219.129, "shear_modulus_gpa": 47.569, "failures": [], "structure_from_the_learned_potential": {"cubic_cell_side_angstrom": 10.533, "positions_angstrom": {"Cu": [[1.264, 0.67, 2.777], [4.68, 0.984, 9.768], [1.467, 7.937, 6.158], [7.395, 7.335, 4.189], [8.82, 2.069, 1.555], [9.621, 7.025, 5.958], [5.37, 7.604, 9.61], [7.324, 6.499, 6.465], [7.1, 3.699, 2.233], [5.189, 6.493, 7.477], [10.123, 0.122, 1.055], [1.072, 9.88, 4.786], [0.418, 2.802, 2.747], [7.556, 5.527, 8.76]], "Mo": [[3.235, 1.089, 4.433], [8.107, 0.061, 8.015], [4.296, 9.316, 0.834], [8.85, 8.507, 2.044], [5.552, 5.112, 5.149], [5.759, 0.278, 5.452], [9.489, 7.512, 8.626], [10.072, 4.318, 8.941], [4.559, 7.792, 3.538], [4.843, 2.83, 3.513], [5.963, 3.318, 9.91], [0.376, 10.238, 9.176], [0.464, 3.59, 6.682], [7.14, 2.953, 5.575], [3.315, 4.508, 6.488], [2.017, 1.609, 8.944], [8.627, 0.702, 5.539], [8.284, 2.736, 7.975], [4.238, 5.198, 9.558]], "Ni": [[5.936, 5.797, 2.88], [9.416, 0.39, 3.282], [7.463, 10.496, 1.586], [2.446, 7.623, 1.659], [7.953, 5.013, 4.234], [3.61, 6.807, 5.595], [1.036, 6.2, 9.824], [4.56, 6.722, 1.194], [7.63, 7.526, 10.526], [2.792, 6.364, 7.902], [2.298, 2.076, 6.526], [3.462, 1.037, 1.678], [9.278, 5.926, 0.076], [8.285, 3.762, 10.531], [1.798, 10.224, 7.07], [2.623, 5.318, 0.912], [6.504, 5.511, 0.423], [5.191, 10.437, 2.959], [9.453, 4.534, 2.215], [0.084, 8.287, 0.178], [10.402, 1.298, 7.314], [0.556, 5.993, 7.482], [7.264, 9.646, 3.845], [6.086, 1.61, 7.785], [9.921, 6.62, 3.649], [8.028, 6.302, 2.07], [1.355, 1.775, 0.676], [2.714, 3.26, 2.262], [2.942, 9.546, 2.99], [5.973, 4.154, 7.498], [1.293, 5.071, 3.013], [8.854, 2.72, 3.89], [1.895, 9.86, 0.736], [0.633, 4.041, 0.591], [0.404, 1.707, 4.941], [8.667, 9.586, 10.126], [5.717, 1.778, 1.331], [5.6, 8.177, 5.724], [9.455, 8.857, 4.473], [4.708, 2.571, 5.987], [7.234, 8.074, 8.293], [2.03, 4.176, 8.801], [10.22, 4.385, 4.593], [4.038, 2.879, 8.248], [0.379, 6.504, 1.588], [1.472, 5.672, 5.331], [8.815, 4.727, 6.57], [7.755, 8.945, 6.155], [3.355, 2.999, 0.017], [0.566, 8.855, 2.605], [3.072, 9.856, 9.198], [3.595, 5.369, 3.492], [6.968, 1.448, 3.427], [1.35, 8.192, 8.479], [6.338, 8.277, 1.919], [5.734, 9.713, 7.7], [10.079, 9.353, 6.885], [3.693, 8.474, 7.474], [4.776, 4.245, 1.476], [7.447, 1.361, 10.095], [3.045, 7.534, 9.98], [9.885, 1.904, 9.774], [3.494, 9.315, 5.317], [1.999, 7.458, 3.903], [6.328, 9.75, 10.093], [2.184, 3.448, 4.567], [3.945, 0.545, 7.225]]}}, "structure_relaxed_by_dft": {"cubic_cell_side_angstrom": 10.535, "positions_angstrom": {"Cu": [[1.296, 0.705, 2.785], [4.728, 0.974, 9.752], [1.412, 7.943, 6.092], [7.412, 7.322, 4.197], [8.773, 2.043, 1.552], [9.525, 7.023, 5.993], [5.461, 7.513, 9.656], [7.262, 6.43, 6.454], [7.101, 3.727, 2.226], [5.146, 6.476, 7.492], [10.164, 0.143, 1.082], [1.077, 9.958, 4.804], [0.399, 2.804, 2.726], [7.598, 5.52, 8.761]], "Mo": [[3.302, 1.132, 4.383], [8.137, 0.068, 8.024], [4.32, 9.286, 0.833], [8.891, 8.501, 2.056], [5.484, 5.088, 5.11], [5.803, 0.289, 5.47], [9.504, 7.577, 8.716], [10.092, 4.312, 8.948], [4.549, 7.822, 3.547], [4.888, 2.865, 3.555], [5.967, 3.366, 9.89], [0.416, 10.243, 9.166], [0.483, 3.605, 6.723], [7.108, 2.933, 5.562], [3.285, 4.48, 6.486], [1.958, 1.672, 8.941], [8.609, 0.718, 5.559], [8.288, 2.696, 7.99], [4.203, 5.177, 9.575]], "Ni": [[5.943, 5.823, 2.883], [9.412, 0.376, 3.294], [7.439, 10.456, 1.585], [2.416, 7.673, 1.566], [7.927, 4.983, 4.234], [3.587, 6.812, 5.59], [1.06, 6.227, 9.849], [4.537, 6.716, 1.223], [7.681, 7.565, 0.018], [2.734, 6.339, 7.85], [2.269, 1.998, 6.489], [3.477, 1.023, 1.637], [9.285, 5.914, 0.073], [8.304, 3.753, 10.528], [1.815, 10.196, 7.09], [2.608, 5.286, 0.929], [6.523, 5.528, 0.423], [5.201, 10.45, 2.958], [9.438, 4.526, 2.237], [0.171, 8.338, 0.211], [10.432, 1.287, 7.296], [0.486, 6.032, 7.485], [7.275, 9.627, 3.85], [6.105, 1.603, 7.756], [9.939, 6.62, 3.707], [8.056, 6.315, 2.079], [1.354, 1.808, 0.651], [2.731, 3.234, 2.298], [2.951, 9.547, 2.984], [6.028, 4.163, 7.498], [1.269, 5.063, 3.023], [8.85, 2.709, 3.89], [1.933, 9.92, 0.711], [0.608, 4.061, 0.613], [0.352, 1.758, 4.927], [8.699, 9.66, 10.149], [5.706, 1.83, 1.329], [5.588, 8.151, 5.723], [9.474, 8.868, 4.494], [4.707, 2.564, 6.009], [7.27, 8.035, 8.262], [2.025, 4.177, 8.863], [10.198, 4.377, 4.621], [4.036, 2.881, 8.243], [0.338, 6.525, 1.619], [1.455, 5.677, 5.339], [8.781, 4.673, 6.566], [7.743, 8.956, 6.148], [3.409, 2.96, 0.025], [0.579, 8.889, 2.637], [3.106, 9.88, 9.191], [3.579, 5.442, 3.438], [6.973, 1.443, 3.412], [1.354, 8.186, 8.45], [6.343, 8.249, 1.943], [5.737, 9.673, 7.711], [10.069, 9.334, 6.909], [3.676, 8.463, 7.459], [4.788, 4.27, 1.48], [7.38, 1.356, 10.097], [3.118, 7.532, 9.901], [9.806, 1.807, 9.754], [3.528, 9.367, 5.309], [2.011, 7.415, 3.834], [6.329, 9.711, 10.074], [2.157, 3.452, 4.575], [3.959, 0.533, 7.22]]}}, "run_times": ["tight r²SCAN relaxation in our DFT code, 4 runs (100 atoms): 29 to 43 s each on 16 vCPUs (AMD EPYC).", "r²SCAN relaxations in our DFT code at a strain of each sign, 19 runs (100 atoms): 55 to 186 s each on 16 vCPUs (AMD EPYC, Intel Xeon)."]}